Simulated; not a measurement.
{"formula": "V2Ru", "space_group": "I4/mmm", "property": "optical response and colour of a metal", "method": {"name": "r²SCAN", "program": "dft", "known_error": "In our tests on 21 metals, its reflectance near 633 nm missed the measured one by 4 percentage points in the median, but by 19 to 28 in copper, TiN and AuAl₂, and in an earlier test by 38 in VN."}, "notes": ["The spectrum is that of independent particles, without local fields or spin–orbit coupling. The free electrons' damping isn't calculated, but taken as 0.1 eV. The transitions between bands are smeared by 0.1 eV, and their lifetimes, which would smooth peaks and dips, are left out.", "A reflectance is a flat surface's at normal incidence, and the colour is that of its mirror reflection in daylight. They and ε are means over polarisations. The film is free-standing and has that mean ε, and the sunlight is AM1.5G. The sphere is far smaller than the wavelength, and a value for a range is a mean over photon energy.", "The lowest plasmon is taken as the first energy at which ε₁ rises through zero with an ε₂ under 2, or under 5 if that zero is sharp. The strongest peak of energy loss can lie far higher. Over 8 eV ε₁ often grazes zero, so the plasmon can be many eV wide, and another zero could have counted. Its energy hasn't been tested against measurement."], "structure": {"cell": {"a": 2.961, "c": 9.026}, "sites": [["V", "4e", 0, 0, 0.3311], ["Ru", "2a", 0, 0, 0]], "relaxed_in": "r²SCAN", "starting_structure": "a calculated one, made by putting other elements into a structure from the Materials Project or the Crystallography Open Database and relaxing it with the learned potential PET-OMat"}, "values": {"unscreened_plasma_energy_of_free_electrons_eV": 5.76, "least_unscreened_plasma_energy_over_polarisations_eV": 5.23, "polarisation_of_plasmon_and_onset": "across c", "lowest_plasmon_eV": 10.69, "interband_onset_eV": null, "reflectance_percent": {"450 nm": 62, "550 nm": 61, "633 nm": 59, "650 nm": 59}, "permittivity_at_633_nm": {"ε1": 12, "ε2": 36}, "interband_ε2": {"0.5 eV": 78, "0.75 eV": 34, "1 eV": 30, "1.25 eV": 25, "1.5 eV": 28, "2 eV": 36, "3 eV": 33, "5 eV": 10}, "colour_CIELAB": {"L*": 82, "a*": -1, "b*": -1, "C*": 1}, "sunlight_absorbed_by_an_opaque_piece_percent": 37, "daylight_through_a_10_nm_film_percent": 10, "width_of_hyperbolic_range_eV": 0.0, "absorption_of_a_small_sphere_in_water_um2_per_um3": {"400 to 700 nm": 7.0, "700 to 1350 nm": 4.1}, "mean_interband_ε2_from_800_to_2500_nm": 34}, "ground_state": {"method": "r²SCAN", "program": "dft", "energy_above_hull_meV_per_atom": 0, "magnetic_order": "none"}, "notes_on_the_results": {"notes": ["The free electrons' plasma energy is 5.76 eV (6.0 across c and 5.2 along c). The plasmon is given for light polarised across c, where the crystal conducts best. That polarisation's ε₁ first rises through zero at 1.20 eV, but with an ε₂ of 21 that is too damped to count as a plasmon. The lowest zero that is sharp, or has little loss, is the plasmon at 10.69 eV.", "Up to 8 eV, the mean ε₂ of the transitions between bands has a local peak of 38 at 2.2 eV. For light polarised across c, the ε₂ of the transitions between bands is already over 1 at 0.3 eV, the lowest energy that is looked at, so no onset is given. A clear window, in which it stays under 1 just above the plasmon, is looked for only where the plasmon lies under 5 eV.", "Between 0.5 and 5 eV, a small sphere of it in water absorbs with its most prominent peak at 1.23 eV, where its cross-section for each volume is 5.0 μm² per μm³ and ε is 1.8 + 21i for the polarisation that absorbs most. By 5 eV that cross-section has risen further, to 37. The sphere's plasmon needs ε₁ near −3.5 and a small ε₂.", "From 2.46 eV to 2.66 eV, ε₁ is negative for one polarisation and positive for another, and that is the widest of several such stretches. But to count as hyperbolic it has to be larger in size than ε₂ in both, and no such range is 0.05 eV wide. Within that stretch it comes nearest at 2.52 eV, where ε is −0.64 + 36i across c and 9.9 + 34i along c."]}, "run_times": {"this_property": ["r²SCAN single point with independent-particle optics (3 atoms, 1,728 k-points, 29 empty bands): 84 s on 4 vCPUs (AMD EPYC)."]}}